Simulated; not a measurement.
{"material": "amorphous Si₉₃Sr₇ oxide", "family": "silicate, aluminate and oxynitride glasses", "design": {"Al": 0, "Mg": 0, "Sr": 7, "La": 0, "Y": 0, "Sc": 0, "Ta": 0, "Ti": 0, "nitrogen": 0}, "nominal_atomic_percent": {"Si": 31.74, "Sr": 2.39, "O": 65.87}, "method": "A learned potential (a NEP fitted to r²SCAN) cooled 16 melts of about 400 atoms from 4130 K at 7 K/ps in LAMMPS. Anions were kept from pairing in the melts, and any percentage of N in the name is of the anions. The densities and neighbours are the potential's, at 300 K, over the 16 that stayed amorphous. The mean coordination counts the anions around a cation, which lie within 2.1 Å of Si and 3.3 Å of Sr. The neighbours are counted in the same way. The rest are means over small cells, which the potential quenched faster. r²SCAN in the DFT code relaxed the atoms without spin, in a cell whose volume the potential had set, and HSE06 was run on the result. A gap lies between a cell's highest filled and lowest empty levels at Γ, so tail and defect states count. The formation energy is from the elements' crystals and O₂ and N₂ molecules, with no correction. The quench is many orders of magnitude faster than any real melt's, and the glass has no hydrogen or pores, so a deposited film may be denser or lighter. This composition may crystallise or unmix when it is really melted.", "check_against_measurements": {"summary": "This method's density was compared with 56 measurements on bulk silicate, aluminate and oxynitride glasses, of which 23 were new after the potential's last refit. It was 4% low on average and 11% low at worst, in the only glass with Ta, and a change between two glasses was off by 3.7% (root mean square). Only one glass had Ti, and every one with nitrogen also had Mg, Sr, Sc, Y or La. The number density is the same quantity over the known mean mass, so it has the same errors. No deposited film was compared, and nor was any gap, formation energy or coordination number.", "properties": {"density": {"bar": "met", "least_change_taken_as_resolved": "8%"}, "number density": {"bar": "met", "least_change_taken_as_resolved": "8%"}}}, "density_g_per_cm3": {"mean": 2.353, "standard_error": 0.01}, "atoms_per_nm3": {"mean": 65.76, "standard_error": 0.276}, "mean_coordination": {"mean": 4.17, "standard_error": 0.008}, "formation_energy_ev_per_atom": {"mean": -2.941, "standard_error": 0.003}, "r2scan_gap_ev": {"mean": 4.532, "standard_error": 0.151}, "hse06_gap_ev": {"mean": 5.583, "standard_error": 0.154}, "each_glass_density_g_per_cm3": [2.388, 2.377, 2.348, 2.318, 2.371, 2.332, 2.424, 2.374, 2.284, 2.401, 2.314, 2.35, 2.341, 2.273, 2.366, 2.385], "neighbours": {"Si": {"O": {"number": 4.004, "distance_angstrom": 1.625}}, "Sr": {"O": {"number": 6.379, "distance_angstrom": 2.683}}}, "small_cells": {"asked": 6, "relaxed": 6, "with_hse06": 6, "whose_relaxation_ended_early": 0, "with_crystalline_order": 0}, "run_times": ["a learned potential's quench at 7 K/ps in LAMMPS, 4 melts to a run, 4 runs (399 to 401 atoms): 3,899 to 3,991 s each on 4 vCPUs (AMD EPYC).", "a learned potential's quench of 6 small cells in LAMMPS (79 atoms): 192 s on 4 vCPUs (AMD EPYC).", "r²SCAN relaxation, 6 runs (79 atoms): 38 to 92 s each on 16 vCPUs (AMD EPYC, Intel Xeon).", "r²SCAN single point, 6 runs (79 atoms): 9 to 15 s each on 16 vCPUs (Intel Xeon).", "HSE06 single point, 6 runs (79 atoms): 19 to 37 s each on 16 vCPUs (Intel Xeon)."]}